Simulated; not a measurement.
{"formula": "PbInCl3", "space_group": "R-3", "property": "spin–orbit splittings at the band edges", "method": {"name": "r²SCAN with spin–orbit coupling", "program": "dft", "known_error": "In our tests on 11 semiconductors with no atom heavier than tellurium, r²SCAN's split-off energies were typically 5% under the measured ones (in Carrier and Wei, arXiv:cond-mat/0403409), while its gaps are usually too narrow, and its spin splittings have had only one test against measurement (Sakano et al., arXiv:1205.3005)."}, "notes": ["The bands, and so the gap, were made self-consistent with spin–orbit coupling, with no atom moved.", "The crystal has an inversion, which with time reversal keeps every level twofold, so no band's spins are split.", "Coordinates of k are in the reciprocal axes of the conventional cell.", "The remaining notes are on the crystal's structure and ground state.", "Without spin–orbit coupling, the gap in r²SCAN+rVV10 of a halide of Tl or Pb is typically about 10% too narrow.", "With spin–orbit coupling a gap in r²SCAN+rVV10 is usually too narrow, so it needn't be nearer the real one than the gap without."], "caution": "The crystal's structure or ground state is in some doubt; see the notes after the results.", "values": {"r²SCAN_gap_without_the_coupling_eV": 2.56, "r²SCAN_gap_with_the_coupling_eV": 2.14, "valence_top_at": "Γ", "conduction_bottom_at": "zone-boundary point k = (0, 0, 1.5)", "valence_spin_splitting_meV": 0, "valence_spin_splitting_coefficient_α_eV_Å": 0, "conduction_spin_splitting_meV": 0, "conduction_spin_splitting_coefficient_α_eV_Å": 0}, "structure": {"cell": {"a": 7.922, "c": 16.548}, "sites": [["Pb", "6c", 0, 0, 0.146], ["In", "6c", 0, 0, 0.3926], ["Cl", "18f", 0.0528, 0.4185, 0.4088]], "relaxed_in": "r²SCAN+rVV10", "starting_structure": "a calculated one from the Alexandria database"}, "ground_state": {"method": "r²SCAN+rVV10", "program": "dft", "energy_above_hull_meV_per_atom": 62, "magnetic_order": "none"}, "notes_on_the_results": {"notes": ["Without the coupling, neither edge is a threefold level that lies clear of the other bands, so no split-off energy is given.", "The remaining notes are on the crystal's structure and ground state.", "The crystal's relaxation moved far from the starting structure.", "Another structure of this formula, one from the Materials Project in space group Cmcm, lies 14 meV per atom below the crystal."]}, "run_times": {"this_property": ["r²SCAN single point, 2 runs (10 atoms): 10 s (50 k-points) and 14 s (162 k-points) on 4 vCPUs (Intel Xeon).", "r²SCAN single point with band energies, 3 runs (10 atoms, 50 k-points): from 10 s (bands at 15 k-points) to 18 s (bands at 22 k-points) on 4 vCPUs (Intel Xeon), summing to 44 s.", "r²SCAN+SOC single point with band energies (10 atoms, 50 k-points, with a search for the band edges over many further k-points): 18 s on 16 vCPUs (Intel Xeon).", "Together these used 9.3 vCPU-minutes."]}}